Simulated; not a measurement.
{"formula": "Cd4SiSe6", "space_group": "Cc", "property": "refractive index and optical absorption", "method": {"name": "r²SCAN+rVV10 by independent particles, moved to HSE06's gap, without excitons, local fields, phonons or spin–orbit coupling", "program": "dft", "known_error": "In our tests on 54 crystals with direct gaps over 1.2 eV, it missed the refractive index measured below the gap by 3% on average, while Abbe numbers were about a quarter too high, and absorption near the edge was often only half the measured."}, "notes": ["The onsets share the error of HSE06's gap. In our tests on 150 semiconductors to which it gave 1 to 4 eV, HSE06 missed the measured gap by 0.3 eV on average, and was up to about 1 eV too narrow in ionic ones.", "The remaining notes are on the crystal's structure and ground state.", "The gap in r²SCAN+rVV10 is typically 20 to 30% too narrow, by our tests."], "caution": "Some of these results are doubtful; see the notes after them.", "values": {"refractive_index_at_long_wavelengths": 2.54, "electronic_permittivity": 6.46, "refractive_index_at_589_nm": 2.83, "refractive_index_at_589_nm_by_polarisation": {"at 19° from c": 2.81, "along b": 2.82, "at 39° from a": 2.86}, "birefringence_at_long_wavelengths": 0.027, "birefringence_at_589_nm": 0.05, "abbe_number": null, "onset_of_direct_absorption_at_1_per_μm_eV": 2.0, "onset_above_band_gap_eV": 0.21, "onset_of_direct_absorption_at_10_per_μm_eV": 3.53, "direct_absorption_at_589_nm_per_μm": 2.5, "efficiency_of_an_ideal_solar_cell_0.5_μm_thick_by_direct_absorption_percent": 21.0}, "structure": {"cell": {"a": 12.868, "b": 7.376, "c": 12.842, "beta": 110.08}, "sites": [["Cd", "4a", 0, 0.0718, 0], ["Cd", "4a", 0.1314, 0.2995, 0.343], ["Cd", "4a", 0.315, 0.3914, 0.6943], ["Cd", "4a", 0.3414, 0.105, 0.0091], ["Si", "4a", 0.0663, 0.2336, 0.7569], ["Se", "4a", 0.1071, 0.4797, 0.6708], ["Se", "4a", 0.1421, 0.2791, 0.9423], ["Se", "4a", 0.1416, 0.0119, 0.2066], ["Se", "4a", 0.3216, 0.2507, 0.5074], ["Se", "4a", 0.3806, 0.2555, 0.2102], ["Se", "4a", 0.4465, 0.2654, 0.8866]], "relaxed_in": "r²SCAN+rVV10", "starting_structure": "a measured one from the Crystallography Open Database"}, "ground_state": {"method": "r²SCAN+rVV10", "program": "dft", "energy_above_hull_meV_per_atom": 0, "magnetic_order": "none"}, "notes_on_the_results": {"notes": ["Every transition is moved up by 0.48 eV, which makes the least direct gap 1.79 eV, as in HSE06. That is also its band gap.", "The transition across r²SCAN+rVV10's least direct gap, at Γ, is weak: its Kane energy 2|p|²/m is 0.47 eV, as a mean over polarisations. The first transition at that point whose mean Kane energy is 1 eV or more lies 0.16 eV higher.", "Some polarisation reaches 1 per μm at 1.95 eV, and at 2.04 eV all of them do, a spread of 0.09 eV. The first polarisation lies at 15° from c and the last at 30° from a, 85° apart.", "Up to 9 eV, the mean ε₂, smoothed by 0.1 eV, has a peak of 11 at 5.0 eV.", "Light of 589 nm lies above the direct gap, so the index there is the real part of a complex one, which we haven't tested and which can change fast with the wavelength. The mean index rises by 0.0537 from 656 to 486 nm, for an Abbe number of 34.1, which doesn't count, since the crystal absorbs at or near those wavelengths.", "Sunlight (AM1.5G) offers 19.9 mA/cm² above the band gap of 1.79 eV, of which a film 500 nm thick on a mirror, with no reflection at its front, absorbs 15.4. With only the radiative loss of a perfect absorber with that gap, a film's efficiency would be 21.0%."]}, "run_times": {"this_property": ["HSE06 single point with band energies (22 atoms, 30 k-points, bands at 4 k-points): 61 s on 32 vCPUs (AMD EPYC).", "r²SCAN+rVV10 single point with independent-particle optics (22 atoms, 32 k-points, 283 bands, k·p interpolation between the k-points): 57 s on 16 vCPUs (AMD EPYC).", "r²SCAN+rVV10 single point with independent-particle optics (22 atoms, 32 k-points, 1 k-point for the optics, 34 empty bands): 42 s on 16 vCPUs (AMD EPYC).", "Together these used 59 vCPU-minutes."]}}